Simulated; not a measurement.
{"material": "amorphous Si₅₈N₄₂ at 2.467 g/cm³", "family": "covalent amorphous films", "design": {"base": "Si", "second": "N", "second_percent": 42, "third": null, "third_percent": 0, "fourth": null, "fourth_percent": 0, "packing": 89}, "nominal_atomic_percent": {"N": 42.0, "Si": 58.0}, "method": "One cell of this glass, which learned potentials quenched from the melt and DFT then relaxed. One cell's values scatter about the glass's. Springs hindered gas molecules from forming while it was hot, and where there is Si they also hinder any O from bonding to C or H. The density is an input. So fast a quench leaves far more dangling bonds than a real film has, and the composition may really crystallise or unmix. VASP then calculated the cells in r²SCAN+rVV10 at one k-point, without spin. A cell counts as relaxed if no force is over 0.15 eV/Å. A learned potential proposes how the ions follow a strain or a field, and directions in which it slides are pinned. That can leave one cell's modulus a fifth too high. The moduli are Voigt's averages, an upper bound. Neighbours are counted within 0.4 Å of the sum of their covalent radii but not across four-membered rings, and their means are over the atoms other than hydrogen. The mean bond length averages each kind of bond's median, and leaves out bonds to hydrogen. The formation energy is from the elements' crystals and molecules, whose runs had their own cutoff and k-meshes, with no correction. The electrons' responses are plain r²SCAN's. The spectrum is of independent electrons on a finer mesh, with the empty bands raised by HSE06's shift. The index is at 633 nm, from ε∞ in a finite field, with that spectrum's dispersion. A defect's absorption can pull a cell's index below √ε∞.", "check_against_measurements": {"summary": "Against measurements on deposited films, at their measured densities, this method's mean error, and its root-mean-square error in a change, were: Young's modulus 15% high and 31% (9 cases, and 4 with no value); index 31% high and 76% (10 cases, and 7 with no value); dielectric constant κ 4% low and 23% (13 cases, and 1 with no value). Over amorphous materials of all sorts, they were 1% high and 2% for 50 bond lengths, and 1% high and 13% for 53 coordination numbers. The index did no better than predicting no change. No formation energy or thermal conductivity was compared.", "properties": {"Young's modulus": {"bar": "missed, with an error in a change of 31%, against a bar of 22% and 143% for predicting no change", "least_change_taken_as_resolved": "37%"}, "dielectric constant κ": {"bar": "missed, with an error in a change of 23%, against a bar of 15% and 40% for predicting no change", "least_change_taken_as_resolved": "27%"}, "mean bond length": {"bar": "missed, with an error in a change of 2.7% among films, against a bar of 2% and 22% for predicting no change", "least_change_taken_as_resolved": "4%"}, "mean coordination number": {"bar": "missed, with an error in a change of 13% (15% among films), against a bar of 10% and 69% for predicting no change", "least_change_taken_as_resolved": "17%"}}, "failed": {"refractive index": "an error in a change of 76%, against a bar of 3.5% and 18% for predicting no change"}}, "atoms_in_the_cell": {"N": 42, "Si": 58}, "density_g_per_cm3": 2.467, "youngs_modulus_gpa": 162.54, "mean_coordination": 3.56, "mean_bond_length_angstrom": 1.943, "formation_energy_ev_per_atom": -0.63, "pressure_gpa": -3.44, "bulk_modulus_gpa": 97.583, "shear_modulus_gpa": 66.484, "failures": [], "structure_from_the_learned_potential": {"cubic_cell_side_angstrom": 11.428, "positions_angstrom": {"N": [[9.679, 6.936, 8.706], [9.497, 1.643, 4.595], [3.628, 9.758, 2.207], [6.576, 1.82, 4.655], [1.833, 2.279, 7.587], [6.997, 7.281, 9.049], [0.239, 4.881, 8.072], [3.62, 11.318, 7.363], [0.878, 10.387, 2.155], [9.828, 6.177, 6.193], [0.819, 11.064, 6.934], [9.621, 0.139, 2.21], [6.347, 8.84, 2.77], [10.896, 10.59, 4.521], [2.332, 10.613, 4.664], [4.643, 2.59, 7.987], [5.738, 0.088, 9.234], [7.884, 11.209, 11.269], [9.351, 8.978, 10.254], [8.907, 0.294, 9.145], [8.028, 10.505, 4.445], [6.808, 0.229, 2.342], [10.667, 3.916, 5.691], [8.295, 2.002, 7.026], [9.397, 10.908, 6.702], [6.363, 11.141, 6.571], [1.008, 8.28, 4.084], [7.927, 4.09, 5.233], [0.934, 2.303, 4.002], [8.932, 4.32, 8.088], [3.832, 1.652, 5.441], [1.26, 6.238, 5.887], [5.138, 8.904, 7.626], [3.154, 1.048, 2.776], [10.773, 10.681, 11.357], [10.982, 8.549, 6.525], [8.025, 8.602, 6.836], [5.126, 10.912, 4.221], [6.999, 2.262, 9.612], [2.368, 8.735, 6.708], [0.704, 1.567, 1.284], [4.006, 6.542, 6.398]], "Si": [[5.212, 10.663, 7.789], [8.133, 0.551, 1.332], [8.419, 5.887, 2.381], [11.071, 2.32, 5.159], [5.452, 0.71, 5.34], [2.768, 2.176, 4.066], [7.845, 2.832, 1.203], [1.44, 5.57, 0.098], [1.054, 7.922, 5.798], [2.29, 10.046, 1.113], [3.593, 10.934, 3.503], [3.875, 2.547, 11.217], [9.738, 3.999, 1.731], [7.882, 10.265, 6.155], [6.141, 5.81, 9.607], [10.545, 5.348, 11.374], [5.276, 1.812, 9.416], [7.346, 0.574, 9.815], [0.374, 1.334, 7.119], [6.99, 5.301, 4.271], [1.405, 7.961, 0.386], [2.872, 4.443, 10.108], [0.386, 2.924, 2.413], [1.798, 4.041, 8.042], [6.586, 7.854, 7.499], [3.276, 4.454, 3.842], [7.371, 6.296, 0.239], [5.521, 3.195, 1.372], [10.159, 5.28, 8.953], [3.421, 1.687, 7.121], [3.713, 7.909, 7.433], [11.169, 0.069, 1.404], [2.439, 1.088, 1.148], [6.539, 1.833, 2.907], [5.693, 6.015, 6.255], [6.607, 10.34, 3.427], [0.749, 7.227, 2.687], [9.592, 7.637, 7.085], [10.663, 8.89, 0.004], [5.202, 5.074, 2.656], [9.306, 10.675, 10.439], [7.67, 3.13, 8.217], [8.512, 7.511, 9.889], [1.571, 5.02, 2.373], [9.481, 11.414, 3.95], [2.371, 10.461, 6.435], [8.068, 2.343, 5.333], [9.145, 4.599, 6.313], [5.712, 4.112, 7.737], [9.496, 0.897, 7.664], [3.949, 6.544, 9.92], [4.931, 8.652, 1.994], [5.014, 6.733, 0.719], [10.873, 10.244, 6.227], [0.908, 10.003, 3.813], [11.366, 5.322, 6.39], [10.122, 7.267, 1.585], [2.762, 5.355, 6.047]]}}, "structure_relaxed_by_dft": {"cubic_cell_side_angstrom": 11.428, "positions_angstrom": {"N": [[9.715, 6.944, 8.698], [9.51, 1.643, 4.593], [3.621, 9.757, 2.237], [6.59, 1.796, 4.668], [1.821, 2.268, 7.587], [7.025, 7.253, 9.007], [0.251, 4.883, 8.063], [3.626, 11.319, 7.353], [0.861, 10.382, 2.146], [9.822, 6.173, 6.194], [0.823, 11.053, 6.949], [9.617, 0.126, 2.211], [6.314, 8.802, 2.868], [10.901, 10.604, 4.527], [2.327, 10.621, 4.67], [4.647, 2.6, 7.968], [5.719, 0.093, 9.252], [7.874, 11.19, 11.263], [9.352, 8.987, 10.246], [8.911, 0.324, 9.152], [8.036, 10.515, 4.462], [6.793, 0.184, 2.343], [10.662, 3.916, 5.684], [8.327, 2.009, 7.026], [9.411, 10.903, 6.726], [6.372, 11.128, 6.596], [1.034, 8.3, 4.071], [7.927, 4.095, 5.215], [0.939, 2.334, 4.004], [8.928, 4.335, 8.097], [3.829, 1.672, 5.438], [1.255, 6.229, 5.862], [5.137, 8.893, 7.624], [3.153, 1.052, 2.782], [10.77, 10.701, 11.346], [10.992, 8.544, 6.498], [8.039, 8.606, 6.835], [5.124, 10.913, 4.253], [6.98, 2.26, 9.594], [2.376, 8.724, 6.704], [0.705, 1.572, 1.3], [3.994, 6.53, 6.416]], "Si": [[5.21, 10.657, 7.807], [8.119, 0.519, 1.338], [8.414, 5.892, 2.384], [11.07, 2.315, 5.161], [5.457, 0.707, 5.369], [2.781, 2.197, 4.056], [7.856, 2.798, 1.264], [1.464, 5.606, 0.083], [1.065, 7.915, 5.776], [2.295, 10.069, 1.122], [3.598, 10.946, 3.524], [3.869, 2.564, 11.219], [9.729, 4.008, 1.741], [7.894, 10.268, 6.168], [6.149, 5.774, 9.524], [10.54, 5.404, 11.404], [5.256, 1.822, 9.421], [7.341, 0.579, 9.822], [0.389, 1.324, 7.104], [6.984, 5.307, 4.254], [1.417, 7.978, 0.396], [2.853, 4.43, 10.096], [0.375, 2.937, 2.408], [1.8, 4.032, 8.025], [6.592, 7.854, 7.474], [3.258, 4.471, 3.807], [7.345, 6.269, 0.218], [5.536, 3.161, 1.378], [10.175, 5.28, 8.954], [3.417, 1.688, 7.115], [3.697, 7.888, 7.476], [11.16, 0.074, 1.402], [2.443, 1.091, 1.151], [6.528, 1.808, 2.917], [5.681, 6.003, 6.251], [6.602, 10.331, 3.46], [0.726, 7.271, 2.66], [9.606, 7.644, 7.077], [10.665, 8.91, 0.008], [5.177, 5.062, 2.628], [9.305, 10.682, 10.43], [7.673, 3.125, 8.211], [8.53, 7.508, 9.87], [1.554, 5.043, 2.344], [9.482, 11.418, 3.952], [2.375, 10.457, 6.434], [8.079, 2.34, 5.324], [9.141, 4.593, 6.309], [5.732, 4.084, 7.676], [9.513, 0.899, 7.669], [3.995, 6.503, 9.909], [4.908, 8.628, 2.07], [5.023, 6.755, 0.745], [10.879, 10.242, 6.23], [0.906, 10.021, 3.807], [11.356, 5.324, 6.376], [10.064, 7.332, 1.606], [2.758, 5.344, 6.032]]}}, "run_times": ["melt and quenches on learned NEPs in LAMMPS, and an anneal on PET-MAD-S 1.6, 6 runs (100 atoms): 2,502 to 5,611 s each on 4 vCPUs (AMD EPYC, Intel Xeon).", "r²SCAN+rVV10 relaxation in VASP, 6 runs (100 atoms): 304 to 1,259 s each on 16 vCPUs (AMD EPYC, Intel Xeon).", "r²SCAN response to a field in VASP, 4 runs (100 atoms): 1,037 to 2,680 s each on 16 vCPUs (AMD EPYC, Intel Xeon).", "r²SCAN response to a field in VASP (again, by damped steps, as the Born charges had missed their sum rule), 4 runs (100 atoms): 2,948 to 5,546 s each on 16 vCPUs (AMD EPYC, Intel Xeon).", "r²SCAN+rVV10 force constants in VASP, 4 runs (100 atoms): 512 to 736 s each on 16 vCPUs (AMD EPYC, Intel Xeon).", "r²SCAN+rVV10 elastic constants in VASP, 6 runs (100 atoms): 617 to 1,253 s each on 16 vCPUs (AMD EPYC, Intel Xeon).", "HSE06 levels in VASP, 4 runs (100 atoms): 110 to 138 s each on 16 vCPUs (AMD EPYC).", "r²SCAN optical spectrum in VASP, 4 runs (100 atoms): 352 to 631 s each on 16 vCPUs (AMD EPYC, Intel Xeon)."]}